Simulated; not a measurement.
{"formula": "KAu(SO4)2", "space_group": "C2/c", "property": "effective masses", "method": {"name": "r²SCAN without spin–orbit coupling or phonons, as the bare bands' conductivity masses, averaged over each edge's carriers at 300 K", "program": "The DFT code and BoltzTraP2 26.3.1"}, "notes": ["A carrier's mass is the harmonic mean over directions.", "The distance to the next band is the least at one k-point, among the states within 0.1 eV of the edge.", "Spin–orbit coupling on its heavy atoms can change the masses markedly.", "Values are capped at 50 mₑ. A heavier mass is only rough, and the interpolation's noise can make it far too light.", "Coordinates of k are in the reciprocal axes of the conventional cell.", "The remaining notes are on the crystal's structure and ground state.", "In our tests on compounds of Rh, Ir, Pd, Pt or Au with oxygen or a halogen, the gap in r²SCAN was typically 30 to 50% narrower than HSE06's, which may itself be too wide."], "caution": "Some of these results are doubtful; see the notes after them.", "structure": {"cell": {"a": 11.157, "b": 7.267, "c": 9.462, "beta": 118.41}, "sites": [["K", "4e", 0, 0.4759, 0.25], ["Au", "4a", 0, 0, 0], ["S", "8f", 0.199, 0.0174, 0.861], ["O", "8f", 0.1142, 0.112, 0.2171], ["O", "8f", 0.1479, 0.2017, 0.8207], ["O", "8f", 0.1581, 0.4881, 0.5844], ["O", "8f", 0.1731, 0.064, 0.495]], "relaxed_in": "r²SCAN", "starting_structure": "a measured one from the Crystallography Open Database"}, "values": {"electron_mass_mₑ": 6.6, "electron_masses_by_direction_mₑ": {"along c": 2.4, "normal to the bc plane": 32, "along b": "over 50"}, "electron_density_of_states_mass_mₑ": 9.7, "effective_density_of_conduction_states_at_300_K_per_cm3": 7.6e+20, "conduction_bottom_at": "Γ", "distance_to_the_next_conduction_band_eV": 0.21, "hole_mass_mₑ": 5.2, "hole_masses_by_direction_mₑ": {"at 3° from c": 2.2, "at 3° from the normal to the bc plane": 10, "along b": 35}, "hole_density_of_states_mass_mₑ": 6.9, "effective_density_of_valence_states_at_300_K_per_cm3": 4.5e+20, "valence_top_at": "zone-boundary point k = (1, 0, 0)", "distance_to_the_next_valence_band_eV": 0.25}, "ground_state": {"method": "r²SCAN", "program": "dft", "energy_above_hull_meV_per_atom": 0, "magnetic_order": "none"}, "notes_on_the_results": {"notes": ["Electrons, whose edge lies at Γ: 2.43 mₑ along c, 32.5 normal to the bc plane and 69 along b, with a harmonic mean of 6.57. Their density-of-states mass, with all bands and valleys, is 9.70 mₑ. At the edge's own wavevector, the next band lies 0.48 eV higher. Among the states within 0.1 eV of the edge, that vertical distance falls to about 0.21 eV.", "The gap of these bands, 1.92 eV, is well under HSE06's with spin–orbit coupling, 3.24, so their edges may be other states than the real ones, or have other shapes."], "on_the_method": {"known_error": "We have no test on bands as narrow as its electrons' and holes', whose masses depend strongly on the functional, and whose real carriers often hop as small polarons."}}, "run_times": {"this_property": ["r²SCAN single point with band energies, 5 runs (24 atoms, 36 k-points): from 10 s (bands at 51 k-points) to 34 s (bands at 301 k-points) on 16 vCPUs (AMD EPYC), summing to 2.2 min.", "BoltzTraP2, band interpolation and Boltzmann transport (24 atoms, 4 bands, 550 irreducible k-points): 7 s on 4 vCPUs (Intel Xeon).", "Together these used 35 vCPU-minutes."]}}